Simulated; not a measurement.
{"formula": "Bi4Se5S", "space_group": "C2/m", "property": "Seebeck coefficient against doping and temperature", "of": {"carriers": "holes"}, "method": {"name": "Boltzmann equation at a constant relaxation time, on r²SCAN's bands with spin–orbit coupling and without rVV10", "program": "The DFT code and BoltzTraP2 26.3.1", "known_error": "In our tests on six undoped semimetals at 300 K, it had the wrong sign in four, and missed the measured coefficients by 9 to 177 μV/K. In later tests with the DFT code on ScAs and WSi₂, whose bands overlap by over 1 eV, it had the right signs, and missed their small coefficients by up to 7 μV/K. In our tests on 18 doped crystals with gaps under 1 eV in r²SCAN, it missed 76 measured coefficients by 24 μV/K in the median, and nine in ten by under 100. Our checks add no k-points between the lines that a note describes, so a value can occasionally be off by several times what they show, above all where many bands cross near an edge, as in a supercell."}, "notes": ["Each mass is that of one parabolic band with as many holes and the same conductivity or Seebeck coefficient. Those are of the holes alone, and count the undoped crystal's own among them.", "The values without an axis are for grains of all orientations side by side. In so low a symmetry the axes are the conductivity's principal ones, which are found anew at each doping and temperature.", "While one sign of carrier conducts, the coefficient depends on how the relaxation time changes with energy, and not on its length. The second set of values has scattering in proportion to the density of states, which in doped crystals missed measurements by more, nearly always falling short, and sometimes had the wrong sign. Among undoped semimetals it had the measured sign in CoSi, NbP, NbAs, TaAs and ScAs, but on r²SCAN's bands not in Fe₂VAl.", "Doping only moves the Fermi level in the static crystal's bands, which is crude at 10²¹ per cm³. Phonon drag and polarons are left out, and whether the crystal can be so doped or so heated isn't calculated.", "The remaining notes are on the crystal's structure and ground state.", "Without spin–orbit coupling, the gap in r²SCAN+rVV10 of a compound of Pb, Bi or Po can be far wider than the real one, as it is in PbTe and Bi₂Te₃.", "With spin–orbit coupling a gap in r²SCAN+rVV10 is usually too narrow, so it needn't be nearer the real one than the gap without."], "caution": "Some of these results are doubtful; see the notes after them.", "values": {"net_doping_per_cm3": [1e+18, 1e+19, 1e+20, 1e+21], "seebeck_coefficient_microvolt_per_K": {"300 K": [-23, -7, 93, 66], "600 K": [-61, -56, 2, 111], "900 K": [-71, -69, -45, 101]}, "seebeck_coefficient_with_scattering_by_density_of_states_microvolt_per_K": {"300 K": [-60, -65, -98, 5], "600 K": [-74, -75, -87, -71], "900 K": [-81, -82, -89, -107]}, "seebeck_coefficient_by_axis_microvolt_per_K": {"best conducting": {"300 K": [-41, -28, 68, 58], "600 K": [-73, -70, -26, 95], "900 K": [-80, -79, -63, 77]}, "second": {"300 K": [-13, 6, 113, 66], "600 K": [-71, -65, 1, 108], "900 K": [-87, -85, -61, 94]}, "third": {"300 K": [74, 89, 146, 89], "600 K": [117, 124, 174, 160], "900 K": [130, 134, 166, 176]}}, "conductivity_over_relaxation_time_1e18_per_ohm_m_s": {"300 K": [4.2, 4.1, 5.0, 22], "600 K": [9.8, 9.6, 8.8, 20], "900 K": [17, 17, 15, 20]}, "conductivity_over_relaxation_time_by_axis_1e18_per_ohm_m_s": {"best conducting": {"300 K": [7.6, 7.3, 8.1, 30], "600 K": [17, 17, 15, 27], "900 K": [28, 27, 25, 27]}, "second": {"300 K": [3.9, 3.9, 5.2, 27], "600 K": [11, 10, 9.4, 23], "900 K": [20, 19, 17, 22]}, "third": {"300 K": [0.98, 1.0, 1.7, 10], "600 K": [1.8, 1.9, 2.4, 11], "900 K": [3.0, 3.0, 3.4, 11]}}, "undoped_seebeck_coefficient_microvolt_per_K": {"300 K": -25, "600 K": -61, "900 K": -71}, "undoped_seebeck_coefficient_with_scattering_by_density_of_states_microvolt_per_K": {"300 K": -60, "600 K": -74, "900 K": -81}, "undoped_seebeck_coefficient_by_axis_microvolt_per_K": {"best conducting": {"300 K": -43, "600 K": -74, "900 K": -81}, "second": {"300 K": -15, "600 K": -72, "900 K": -87}, "third": {"300 K": 72, "600 K": 116, "900 K": 129}}, "undoped_conductivity_over_relaxation_time_1e18_per_ohm_m_s": {"300 K": 4.2, "600 K": 9.8, "900 K": 17}, "undoped_conductivity_over_relaxation_time_by_axis_1e18_per_ohm_m_s": {"best conducting": {"300 K": 7.6, "600 K": 17, "900 K": 28}, "second": {"300 K": 3.9, "600 K": 11, "900 K": 20}, "third": {"300 K": 0.98, "600 K": 1.8, "900 K": 2.9}}, "undoped_carriers_of_each_sign_per_cm3": {"300 K": 2.9e+19, "600 K": 7.8e+19, "900 K": 1.5e+20}, "fermi_level_below_the_valence_band_top_eV": {"300 K": [-0.03, -0.03, 0.01, 0.12], "600 K": [-0.08, -0.07, -0.04, 0.09], "900 K": [-0.11, -0.11, -0.08, 0.06]}, "conductivity_mass_in_electron_masses": {"300 K": [0.9, 0.9, 0.93, 1.3], "600 K": [1.2, 1.2, 1.2, 1.5], "900 K": [1.5, 1.5, 1.5, 1.7]}, "seebeck_mass_in_electron_masses": {"300 K": [2.4, 2.4, 2.3, 2.3], "600 K": [2.4, 2.4, 2.4, 2.5], "900 K": [2.4, 2.4, 2.4, 2.4]}, "highest_power_factor_over_relaxation_time_1e10_W_per_m_K2_s": {"300 K": 11, "600 K": 25, "900 K": 20}, "doping_at_that_power_factor_per_cm3": {"300 K": 5e+20, "600 K": 1e+21, "900 K": 1e+21}, "seebeck_coefficient_at_that_power_factor_microvolt_per_K": {"300 K": 94, "600 K": 111, "900 K": 101}, "with_a_coefficient_of_at_least_100_microvolt_per_K": {"highest_power_factor_over_relaxation_time_1e10_W_per_m_K2_s": {"300 K": 11}, "doping_at_that_power_factor_per_cm3": {"300 K": 4e+20}, "seebeck_coefficient_at_that_power_factor_microvolt_per_K": {"300 K": 100}}, "overlap_of_these_bands_eV": 0.07}, "structure": {"cell": {"a": 18.18, "b": 4.14, "c": 8.152, "beta": 104.35}, "sites": [["Bi", "4i", 0.1759, 0, 0.591], ["Bi", "4i", 0.485, 0, 0.2377], ["Se", "2a", 0, 0, 0], ["Se", "4i", 0.3333, 0, 0.6702], ["Se", "4i", 0.3331, 0, 0.156], ["S", "2c", 0, 0, 0.5]], "relaxed_in": "r²SCAN+rVV10", "starting_structure": "a calculated one from the Alexandria database"}, "ground_state": {"method": "r²SCAN+rVV10", "program": "dft", "energy_above_hull_meV_per_atom": 87, "magnetic_order": "none"}, "notes_on_the_results": {"notes": ["The undoped crystal's own electrons and holes change the coefficient by 10 μV/K or more up to 10²⁰ per cm³ at 300 K, up to 10²¹ at 600 K and up to 10²¹ at 900 K, and the second set's often at heavier doping and lower temperature too. Those values, of which some even have their sign reversed, hang on the overlap, and on giving electrons and holes the same relaxation time. r²SCAN can close a real gap. HSE06 gives these bands a gap of 0.07 eV.", "The bands have an overlap of 0.07 eV, against a gap of 0.32 eV without spin–orbit coupling. A narrow gap or an overlap can change much with the method, and these results with it.", "Within 0.3 eV of their top, the valence bands have maxima at a point near k = (0.36, 0.18, 0.46) (2 valleys), at a point near k = (1, 0.08, −0.5) (2 valleys, 0.10 eV lower), at a point near k = (1.05, 0.18, −0.31) (4 valleys, 0.17 eV lower) and at a point near k = (1, 0.44, 0) (2 valleys, 0.20 eV lower). Here k is in the reciprocal axes of the conventional cell. Valleys with a barrier of under 15 meV between them count as one. Where two bands cross, the interpolation can make the crossing look like a valley.", "The sums count the calculated bands' states within 1.2 eV of the band edges, with BoltzTraP2's limit on the Fermi function's argument (fd._FD_XMAX) set to 60. For the second set, our script finds the mean squared velocity at each energy in bins of 0.005 meV, on up to eight randomly shifted k-meshes.", "BoltzTraP2 interpolated the bands from 1,317 k-points that symmetry leaves distinct, and misses further points near the edges by about 1 meV. The crystal's lattice planes lie up to 8.8 Å apart, so each k-point near a band edge was put on a line of 12 across the zone, at right angles to those planes. As a check, the sums were repeated with lines of half as many, and with a Fourier series that is smoother from one line to the next, and on a coarser mesh of the interpolated bands, each time with other random shifts. That changes the given tables of Seebeck coefficients and conductivities by 1% or less, with a coefficient's size taken as at least 86 μV/K and at most 500.", "The undoped values hang on the overlap, and the coefficient above all on the assumption that electrons and holes have the same relaxation time.", "The highest power factor is sought among the dopings of 10¹⁷ to 10²¹ per cm³ that give the coefficient the carriers' own sign, and leave the Fermi level within 0.5 eV of the overlap. At 600 and 900 K it is still rising at one of those limits. At 300 K its coefficient is under 100 μV/K in size, so the carriers' own conduction of heat would leave a poor thermoelectric."]}, "run_times": {"this_property": ["r²SCAN single point, 2 runs (10 atoms): 11 s (36 k-points) and 20 s (135 k-points) on 4 vCPUs (AMD EPYC).", "r²SCAN single point with band energies, 2 runs (10 atoms, 96 k-points): 12 s (bands at 48 k-points) and 16 s (bands at 158 k-points) on 16 vCPUs (AMD EPYC).", "r²SCAN single point with band energies, 2 runs (10 atoms, 96 k-points): 22 s (bands at 15 k-points) and 24 s (bands at 30 k-points) on 4 vCPUs (AMD EPYC).", "r²SCAN+SOC single point with band energies, 5 runs (10 atoms, 80 k-points): from 48 s (bands at 36 k-points) to 2.7 min (bands at 134 k-points) on 16 vCPUs (Intel Xeon), summing to 7.2 min.", "r²SCAN+SOC single point with band energies, 4 runs (10 atoms, 80 k-points): from 68 s (bands at 197 k-points) to 3.4 min (bands at 196 k-points) on 16 vCPUs (Intel Xeon), summing to 8.7 min.", "BoltzTraP2, band interpolation and Boltzmann transport, 4 runs (10 atoms, 8 bands): from 29 s to 74 s (both of those: 1,317 irreducible k-points) on 4 vCPUs (AMD EPYC), summing to 3.5 min.", "BoltzTraP2, band interpolation and search for valleys (10 atoms, 8 bands, 537 irreducible k-points): 20 s on 4 vCPUs (AMD EPYC).", "Together these used 4.7 vCPU-hours."]}}